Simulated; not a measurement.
{"formula": "NaSr3FeO6", "space_group": "R-3c", "property": "electric field gradients and quadrupole couplings", "method": {"name": "r²SCAN+U (U = 2.5 eV on Fe)", "program": "dft", "known_error": "In our tests on 74 crystals, none a known magnet or with a U, 83 quadrupole couplings lay typically 10% from the measured ones, but small ones can be far off, and in four salts with nearly degenerate d orbitals Fe's Mössbauer splittings were mostly 1.6 to 3 times too large."}, "notes": ["The gradients are for atoms at rest. Vzz is the tensor's principal value of largest size. A coupling is the size of eQVzz/h, for the isotope's tabulated quadrupole moment Q (Stone, IAEA, INDC(NDS)-0833, 2021).", "The gradients are those of the magnetic state, whose order, uneven filling of the orbitals or slight distortion can give a site a gradient or an asymmetry that the structure's symmetry forbids. Where it makes a site's atoms differ, the largest is given. An NQR line leaves out the hyperfine field of that order, which would split it.", "The remaining notes are on the crystal's structure and ground state.", "In our tests on oxides, the gap in r²SCAN with a U missed measured ones by 0.5 eV on average, and was about as often too wide as too narrow.", "r²SCAN+U can choose the wrong magnetic order, or give one to a crystal that really has none."], "values": {"sites": {"Na": {"Vzz_1e21_V_per_m2": -2.09, "asymmetry": 0.0, "Vzz_axis": "along c", "isotope": "23Na", "quadrupole_coupling_size_MHz": 5.26, "highest_NQR_line_MHz": 2.63}, "Sr": {"Vzz_1e21_V_per_m2": -8.72, "asymmetry": 0.31, "isotope": "87Sr", "quadrupole_coupling_size_MHz": 64.3, "highest_NQR_line_MHz": 10.6}, "Fe": {"Vzz_1e21_V_per_m2": -0.051, "asymmetry": 0.0}, "O": {"Vzz_1e21_V_per_m2": 11.0, "asymmetry": 0.1, "isotope": "17O", "quadrupole_coupling_size_MHz": 6.83, "highest_NQR_line_MHz": 2.05}}}, "structure": {"cell": {"a": 9.488, "c": 11.412}, "sites": [["Na", "6a", 0, 0, 0.25], ["Sr", "18e", 0.3599, 0, 0.25], ["Fe", "6b", 0, 0, 0], ["O", "36f", 0.0202, 0.1721, 0.4034]], "relaxed_in": "r²SCAN+U (U = 2.5 eV on Fe)", "starting_structure": "a guess, made by putting other elements into another crystal's structure, and relaxing or resizing it with learned potentials"}, "ground_state": {"method": "r²SCAN+U", "program": "dft", "energy_above_hull_meV_per_atom": 0, "magnetic_order": "antiferromagnetic"}, "run_times": {"this_property": ["r²SCAN+U single point with electric field gradients (22 atoms, 128 k-points, spin-polarised): 36 s on 16 vCPUs (Intel Xeon)."]}}